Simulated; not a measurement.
{"formula": "SrPb2NpO6", "space_group": "R3", "property": "band gap", "method": {"name": "HSE06, without phonons or spin–orbit coupling", "program": "dft", "known_error": "We have no test on such magnets, and in our tests on four magnetic dioxides of actinides HSE06 missed the measured gap by 0.3 eV on average."}, "notes": ["The least direct gap is taken within one spin.", "HSE06's band edges were sought on its k-mesh, at points where the ground state's bands lie at or near their edges, and where its own levels pointed to a narrower gap. So a place that symmetry doesn't fix is usually taken from those bands, and is only rough.", "Spin–orbit coupling, which is left out, splits a partly filled f shell, and may change this gap markedly.", "Coordinates of k are in the reciprocal axes of the conventional cell.", "The remaining notes are on the crystal's structure and ground state.", "A partly filled 5f shell has several states in r²SCAN, and a calculation can end in one that is up to 0.1 eV per atom above the lowest, with another gap and another ranking of the magnetic orders.", "The ground state's moments on neptunium are the spins alone, without the orbital moments that spin–orbit coupling brings. The real moments on neptunium, and their order, may be quite different, or they may vanish.", "r²SCAN puts the filled 5f levels of neptunium too high and the empty ones too low, so the real gap may be much wider than r²SCAN's, as it was by 1.5 to 2 eV in our tests of three dioxides.", "r²SCAN can choose the wrong magnetic order, or give one to a crystal that really has none."], "caution": "The crystal's structure or ground state is in some doubt; see the notes after the results.", "values": {"band_gap_eV": 3.43, "gap_type": "indirect", "valence_top_at": "zone-boundary point k = (0, 0.5, 1)", "conduction_bottom_at": "near k = (0.43, 0.19, 0.32)", "least_direct_gap_eV": 3.47, "least_direct_gap_at": "zone-boundary point k = (0, 0.5, 1)", "band_gap_with_spin_orbit_eV": null}, "structure": {"cell": {"a": 6.157, "c": 15.249}, "sites": [["Sr", "3a", 0, 0, 0], ["Pb", "3a", 0, 0, 0.2239], ["Pb", "3a", 0, 0, 0.7304], ["Np", "3a", 0, 0, 0.5102], ["O", "9b", 0.0341, 0.758, 0.596], ["O", "9b", 0.0778, 0.3471, 0.108]], "relaxed_in": "r²SCAN", "starting_structure": "a calculated one from the Alexandria database"}, "ground_state": {"method": "r²SCAN", "program": "dft", "energy_above_hull_meV_per_atom": 81, "band_gap_eV": 2.13, "band_gap_with_spin_orbit_eV": 1.75, "magnetic_order": "ferromagnetic", "kind_of_order_is_decided_in_this_method": false}, "notes_on_the_results": {"notes": ["Both edges belong to the majority spin.", "HSE06 with spin–orbit coupling isn't set up here for magnets. The change that the coupling makes in r²SCAN would leave a gap of 3.05 eV, but what it does to this partly filled shell there needn't hold in HSE06.", "The remaining notes are on the crystal's structure and ground state.", "The magnetic order is undecided, since the lowest states are too close to rank with confidence."]}, "run_times": {"this_property": ["HSE06 single point with band energies, 2 runs (10 atoms, 50 k-points, bands at 4 k-points, spin-polarised): 3.9 to 4.2 min each on 16 vCPUs (Intel Xeon).", "PBEsol+U single point, 2 runs (10 atoms, 16 k-points, spin-polarised): 10 to 11 s each on 4 vCPUs (Intel Xeon).", "PBEsol+U search for the lowest filling of the orbitals (10 atoms, 16 k-points, spin-polarised, light settings): 76 s on 4 vCPUs (Intel Xeon).", "Together these used 2.3 vCPU-hours."]}}